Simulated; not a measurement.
{"formula": "ZrIrPtZn", "space_group": "I-4m2", "property": "Bader charges", "method": {"name": "r²SCAN, with Bader's analysis of the density", "program": "our DFT code", "known_error": "In our tests on over 100 crystals, our DFT code's and VASP's mean charges of an element differed by 0.01 e in the median, and by about 0.3 e at most, in perchlorates, where our DFT code's match a calculation with all the electrons."}, "notes": ["A Bader charge is not an oxidation state: in a salt it's usually smaller, and in an alloy it also counts how the atoms share the space.", "Our own script averages the atoms' charges, and gives any maximum of the density on a bond between two like atoms of a non-metal or metalloid to those atoms.", "Electrons between the atoms, as in an electride, count as an atom's unless the density has a maximum there.", "The values leave out spin–orbit coupling."], "structure": {"cell": {"a": 4.143, "c": 7.408}, "sites": [["Zr", "2a", 0, 0, 0], ["Ir", "2c", 0, 0.5, 0.25], ["Pt", "2d", 0, 0.5, 0.75], ["Zn", "2b", 0, 0, 0.5]], "relaxed_in": "r²SCAN", "starting_structure": "a calculated one from the Alexandria database"}, "values": {"mean_charges_e": {"Zr": 1.82, "Ir": -1.1, "Pt": -1.09, "Zn": 0.37}, "mean_basin_volumes_Å3": {"Zr": 11.8, "Ir": 20.3, "Pt": 19.9, "Zn": 11.6}}, "ground_state": {"method": "r²SCAN", "program": "our DFT code", "energy_above_hull_meV_per_atom": 0, "magnetic_order": "none"}, "run_times": {"this_property": ["Our DFT code, r²SCAN single point with Bader charges (4 atoms, 3,456 k-points): 25 s on 4 vCPUs (AMD EPYC)."]}}